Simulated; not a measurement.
{"formula": "Ta2V4Ga3C3", "space_group": "C2/c", "property": "plasma frequency and Fermi velocity", "method": {"name": "r²SCAN", "program": "The DFT code and BoltzTraP2 26.3.1", "known_error": "In our tests on 28 metals, its plasma frequencies missed the measured ones by 13% in the median and were mostly too high, most of all in the magnets Fe and FeSn, at 1.7 and 2.6 times the measured."}, "notes": ["BoltzTraP2 interpolated the bands from 1469 irreducible k-points. The sums over the Fermi surface are at 300 K, without spin–orbit coupling. The plasma frequency is Drude's, unscreened. All electrons are taken to have one mean free path λ, which isn't calculated. Correlations that make electrons heavier are left out."], "structure": {"cell": {"a": 8.972, "b": 5.183, "c": 13.261, "beta": 103.11}, "sites": [["Ta", "8f", 0.0502, 0.0829, 0.9022], ["V", "8f", 0.1112, 0.416, 0.0831], ["V", "8f", 0.2225, 0.4172, 0.4169], ["Ga", "4e", 0, 0.5338, 0.25], ["Ga", "8f", 0.1914, 0.1078, 0.2503], ["C", "4c", 0.25, 0.25, 0], ["C", "8f", 0.0841, 0.2525, 0.5]], "relaxed_in": "r²SCAN", "starting_structure": "a calculated one from the Open Quantum Materials Database"}, "values": {"plasma_frequency_eV": 3.16, "rms_fermi_velocity_1e5_m_per_s": 2.91, "resistivity_times_mean_free_path_1e-16_ohm_m2": 15.6, "lowest_plasma_frequency_eV": 1.85, "highest_plasma_frequency_eV": 3.67, "resistivity_times_mean_free_path_along_best_axis_1e-16_ohm_m2": 12.0, "resistivity_times_mean_free_path_along_worst_axis_1e-16_ohm_m2": 35.9}, "ground_state": {"method": "r²SCAN", "program": "dft", "energy_above_hull_meV_per_atom": 0, "magnetic_order": "none"}, "notes_on_the_results": {"notes": ["The plasma frequency is 3.67 eV at 2° from a, 3.62 along b and 1.85 at 2° from the normal to the ab plane, with a root mean square of 3.16. On their own k-mesh, these sums have 0.57 states per eV and atom at the Fermi level.", "The resistivity times λ is 12.0 × 10⁻¹⁶ Ω m² along a, 12.2 along b and 35.9 normal to the ab plane, with a harmonic mean of 15.6."]}, "run_times": {"this_property": ["r²SCAN single point with band energies, 8 runs (24 atoms, 160 k-points): from 18 s (bands at 70 k-points) to 2.4 min (bands at 320 k-points) on 16 vCPUs, summing to 11 min.", "BoltzTraP2, band interpolation and Boltzmann transport, 4 runs (24 atoms, 10 bands): from 4 s (70 irreducible k-points) to 12 s (1,469 irreducible k-points) on 4 vCPUs (AMD EPYC), summing to 26 s.", "Together these used 3.0 vCPU-hours."]}}